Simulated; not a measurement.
{"formula": "Mn3As", "space_group": "Cmcm", "property": "plasma frequency and Fermi velocity", "method": {"name": "r²SCAN", "program": "The DFT code and BoltzTraP2 26.3.1", "known_error": "In our tests on 28 metals, its plasma frequencies missed the measured ones by 13% in the median and were mostly too high, most of all in the magnets Fe and FeSn, at 1.7 and 2.6 times the measured."}, "notes": ["BoltzTraP2 interpolated the bands from 735 irreducible k-points. The sums over the Fermi surface are at 300 K, without spin–orbit coupling. The plasma frequency is Drude's, unscreened. All electrons are taken to have one mean free path λ, which isn't calculated. Correlations that make electrons heavier are left out.", "These are the figures of the magnetic order that is given, and can change much with that order.", "The remaining notes are on the crystal's structure and ground state.", "r²SCAN can give a metal moments that are too large, or that the real one lacks, and can choose the wrong order.", "r²SCAN's large moments on Mn made several metals' volumes over 5% too large in our tests."], "structure": {"cell": {"a": 3.846, "b": 16.518, "c": 3.851}, "sites": [["Mn", "4c", 0, 0.0562, 0.25], ["Mn", "4c", 0, 0.4448, 0.25], ["Mn", "4c", 0, 0.8149, 0.25], ["As", "4c", 0, 0.6613, 0.25]], "relaxed_in": "r²SCAN", "starting_structure": "a calculated one from the Materials Project"}, "values": {"plasma_frequency_eV": 2.23, "rms_fermi_velocity_1e5_m_per_s": 2.29, "resistivity_times_mean_free_path_1e-16_ohm_m2": 24.1, "lowest_plasma_frequency_eV": 0.56, "highest_plasma_frequency_eV": 2.74, "resistivity_times_mean_free_path_along_best_axis_1e-16_ohm_m2": 16.3, "resistivity_times_mean_free_path_along_worst_axis_1e-16_ohm_m2": 320}, "ground_state": {"method": "r²SCAN", "program": "dft", "energy_above_hull_meV_per_atom": 0, "magnetic_order": "antiferromagnetic"}, "notes_on_the_results": {"notes": ["The plasma frequency is 2.74 eV along a, 2.67 along c and 0.56 along b, with a root mean square of 2.23.", "The resistivity times λ is 16.3 × 10⁻¹⁶ Ω m² along a, 16.6 along c and 320 along b, with a harmonic mean of 24.1."]}, "run_times": {"this_property": ["r²SCAN single point with band energies, 5 runs (8 atoms, 720 k-points, spin-polarised): from 61 s (bands at 318 k-points) to 93 s (bands at 320 k-points) on 16 vCPUs (AMD EPYC), summing to 6.2 min.", "BoltzTraP2, band interpolation and Boltzmann transport, 3 runs (8 atoms, 10 bands): from 4 s (116 irreducible k-points) to 6 s (735 irreducible k-points) on 4 vCPUs (Intel Xeon), summing to 14 s.", "Together these used 1.7 vCPU-hours."]}}